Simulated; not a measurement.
{"formula": "C6H18FeHgN4Sb2Se5", "space_group": "P-1", "property": "orbital make-up of the electronic states", "method": {"name": "r²SCAN+rVV10, with Löwdin's projections of the states", "program": "our DFT code", "known_error": "In our tests on 61 crystals, our DFT code and VASP agreed within 0.05 eV on a centre and 1 point on a share nine times in ten, but another choice of orbitals often changes a share by 10 to 60% of itself, and typically moves a centre by 0.1 eV, or by 0.3 for an early metal's d and 0.7 for a metal's p."}, "notes": ["Our DFT code projects the states on free atoms' orbitals, made orthogonal by Löwdin's method, and our own script averages over energy, so counts and shares are approximate.", "A shell's centre is the mean energy of the middle 80% of its filled states, over all its element's atoms, and its marks are the means around their 10% and 90% points. Its count includes its share of the bonds, so a formally empty shell has one too.", "Energies are from the valence-band top, and states are counted down to −12 eV, or −17 for Hg 5d and Sb 5s. A shell may have gaps between its marks, so its centre is a mean and needn't be a level. Weight in a distant band can pull a mark far out, and the centre too.", "The shares of the highest filled and the lowest empty state are means over any states that are degenerate with them. Those within 0.3 eV can differ, since a flatter band nearby can outweigh that state.", "The rest of the states lies in shells that aren't named, such as most elements' outer s, or in no orbital, as between the atoms. Most metals' empty p shells aren't projected on, so their neighbours' counts and shares take in part of that weight.", "These states are calculated without spin–orbit coupling, which would split Hg 5d, Sb 5p and Se 4p.", "The remaining notes are on the crystal's structure and ground state.", "Without a U, the gap in r²SCAN+rVV10 of a compound with moments on an open d shell can be several times too narrow.", "r²SCAN+rVV10 can choose the wrong magnetic order, or give one to a crystal that really has none."], "caution": "Some of these results are doubtful; see the notes after them.", "values": {"filled_shells": {"N 2p": {"electrons_per_atom": 3.7, "centre_eV": -6.86, "lower_mark_eV": -9.8, "upper_mark_eV": -2.9}, "H 1s": {"electrons_per_atom": 0.6, "centre_eV": -7.05, "lower_mark_eV": -10.1, "upper_mark_eV": -4.3}, "Hg 5d": {"electrons_per_atom": 10.0, "centre_eV": -7.07, "lower_mark_eV": -7.3, "upper_mark_eV": -6.2}, "Fe 3d": {"electrons_per_atom": 6.3, "centre_eV": -2.93, "lower_mark_eV": -5.2, "upper_mark_eV": -0.2}, "Sb 5s": {"electrons_per_atom": 1.8, "centre_eV": -9.03, "lower_mark_eV": -14.0, "upper_mark_eV": -2.5}, "Sb 5p": {"electrons_per_atom": 2.3, "centre_eV": -3.58, "lower_mark_eV": -5.0, "upper_mark_eV": -1.7}, "C 2p": {"electrons_per_atom": 2.8, "centre_eV": -7.04, "lower_mark_eV": -9.8, "upper_mark_eV": -4.7}, "Se 4p": {"electrons_per_atom": 4.7, "centre_eV": -2.58, "lower_mark_eV": -5.5, "upper_mark_eV": -1.1}}, "shares_within_0.3_eV_of_the_valence_band_top_percent": {"Fe 3d": 89, "Sb 5p": 4, "Se 4p": 3, "H 1s": 1, "C 2p": 1, "the rest": 2}, "shares_within_0.3_eV_of_the_conduction_band_bottom_percent": {"Fe 3d": 66, "Sb 5p": 13, "Se 4p": 9, "H 1s": 2, "Sb 5s": 1, "C 2p": 1, "N 2p": 1, "the rest": 8}, "shares_of_the_highest_filled_state_percent": {"Fe 3d": 90, "Sb 5p": 3, "Se 4p": 3, "H 1s": 1, "C 2p": 1, "the rest": 2}, "shares_of_the_lowest_empty_state_percent": {"Fe 3d": 81, "Sb 5p": 6, "Se 4p": 4, "H 1s": 1, "C 2p": 1, "the rest": 6}}, "structure": {"cell": {"a": 7.475, "b": 10.574, "c": 12.613, "alpha": 69.1, "beta": 79.83, "gamma": 88.03}, "sites": [["N", "2i", 0.0069, 0.2652, 0.2767], ["N", "2i", 0.1735, 0.9574, 0.2362], ["N", "2i", 0.2125, 0.2252, 0.0806], ["N", "2i", 0.4811, 0.2258, 0.2086], ["H", "2i", -0.0053, 0.1133, 0.0711], ["H", "2i", 0.0384, 0.9294, 0.265], ["H", "2i", 0.0522, 0.3514, 0.2845], ["H", "2i", 0.0366, 0.3661, -0.0143], ["H", "2i", 0.0928, 0.777, 0.6532], ["H", "2i", 0.1465, 0.7848, 0.8264], ["H", "2i", 0.1577, 0.612, 0.8403], ["H", "2i", 0.1597, 0.903, 0.0901], ["H", "2i", 0.1637, 0.4263, 0.0651], ["H", "2i", 0.1769, 0.143, 0.9538], ["H", "2i", 0.2451, 0.8774, 0.2789], ["H", "2i", 0.3644, 0.9821, 0.088], ["H", "2i", 0.3637, 0.6463, 0.9522], ["H", "2i", 0.3997, 0.3468, 0.9332], ["H", "2i", 0.4319, 0.4184, 0.0996], ["H", "2i", 0.4312, 0.8512, 0.79], ["H", "2i", 0.4724, 0.1847, 0.0085], ["H", "2i", 0.4805, 0.7287, 0.7394], ["Hg", "2i", 0.1599, 0.3333, 0.72], ["Fe", "2i", 0.219, 0.1321, 0.2748], ["Sb", "2i", 0.2985, 0.5732, 0.3777], ["Sb", "2i", 0.4274, 0.1709, 0.5342], ["C", "2i", 0.0671, 0.6975, 0.8312], ["C", "2i", 0.0884, 0.3384, 0.0672], ["C", "2i", 0.143, 0.1189, 0.0473], ["C", "2i", 0.2165, 0.9832, 0.1112], ["C", "2i", 0.3988, 0.2714, 0.0199], ["C", "2i", 0.495, 0.3269, 0.091], ["Se", "2i", 0.127, 0.3421, 0.4966], ["Se", "2i", 0.164, 0.6143, 0.1924], ["Se", "2i", 0.252, 0.0028, 0.4785], ["Se", "2i", 0.3176, 0.0887, 0.7555], ["Se", "2i", 0.4027, 0.5267, 0.6858]], "relaxed_in": "r²SCAN+rVV10", "starting_structure": "a measured one from the Crystallography Open Database"}, "ground_state": {"method": "r²SCAN+rVV10", "program": "our DFT code", "energy_above_hull_meV_per_atom": 80, "magnetic_order": "antiferromagnetic"}, "notes_on_the_results": {"notes": ["What a shell has below the lowest energy that is counted, as in the 2s bands of N, O and F, is left out, so its count can be short. That limit may run through a band here, so the marks and centres of H 1s may depend on it."]}, "run_times": {"this_property": ["Our DFT code, r²SCAN+rVV10 single point with density of states (74 atoms, 36 k-points, 240-point k-mesh for the density of states, spin-polarised): 29 min on 16 vCPUs (AMD EPYC)."]}}